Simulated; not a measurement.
{"material": "amorphous SiO₂/largely crystalline HfO₂ with an oxide layer of 75% Ag and 25% Be", "family": "dipole layers between amorphous silica and largely crystalline hafnia", "design": {"dopant": "Be", "codopant": "Ag", "share": 75}, "added_cations_1e14_per_cm2": {"Ag": 5.44, "Be": 1.81}, "method": "Learned potentials made this structure. NEP89 quenched the two films, and PET-MAD relaxed them, and then, with every mass set to 25 u, melted the middle of the stack at 5000 K, held it at 3200 K for 4.5 ps, cooled it to 1400 K in 9 ps and then to 100 K, and relaxed it. r²SCAN in our DFT code at 500 eV (PAW, Γ point, dipole correction) then relaxed it for up to 12 steps, towards 0.12 eV/Å. Atoms tagged 0 stayed where the potentials put them, and those tagged 2 moved as one body. The undoped stacks' and crystalline oxides' values were calculated beforehand in our DFT code, with the same PAW files. A threshold shift is the vacuum step of a blank, which is the same stack with a layer of HfO₂, less this stack's.", "check_against_measurements": {"summary": "This method missed its check against measured shifts twice. At first, against the stack with no layer, only three of La, Al, Y, Mg and Sc had the right sign, where four were asked. The blank was brought in after that, and Ti, Ta, Sr and three lanthanides were tried, the last with Y standing in for them in the melt. Differences between layers were then 0.32 V off (root mean square), where 0.25 was allowed and predicting no change gives 0.44. Against the blank, ten of the 11 shifts were too negative, and two of the three measured as positive weren't reproduced. The most negative shift was about twice the largest reported for it, and for the four new elements with negative measured shifts, differences were no better than predicting none. So the check supports a large change's direction, and not its size. Most measured doses are unknown, and two values are inferred from abstracts. The other elements, and the gap, thickness and energy, are unchecked.", "properties": {"threshold shift": {"bar": "missed, with differences between layers 0.32 V off, where 0.25 was allowed and predicting no change gives 0.44, and two of three measured positive shifts not reproduced", "least_change_taken_as_resolved": "0.75 V"}}}, "limits": "There is no silicon channel, gate metal or fixed charge, and the layer was put at the interface by hand. The potentials have no explicit long-range electrostatics. PET-MAD's energies favour large dipoles more than r²SCAN's do, so it probably exaggerates differences between layers. The slab's free faces can set its gap. The melt's height is fixed by an assumed volume for each oxide, which the added thickness mostly repeats.", "zero_of_the_shifts": "The blank only adds HfO₂ to HfO₂, which should shift nothing, yet its vacuum step lies 0.26 ± 0.05 V from that of the stack with no layer, for an unknown cause. So the zero of these shifts is unsure by about that much, and those from the blank were mostly more negative than the measured ones.", "cells": 122, "threshold_shift_V": {"mean": -0.872, "standard_error": 0.078}, "added_thickness_angstrom": {"mean": 1.731, "standard_error": 0.028}, "slab_gap_r2SCAN_plus_HSE06_opening_eV": {"mean": 3.265, "standard_error": 0.069}, "energy_per_cation_from_crystalline_oxide_eV": {"mean": 0.083, "standard_error": 0.034}, "single_cells_shifts_V": [-0.69, -3.25, 0.49, -2.67, -0.79, -0.19, -0.99, -2.07, 0.52, -0.54, -1.34, -0.66, 0.21, -0.43, -0.45, -1.18, 0.55, -0.57, -1.65, 0.87, -0.75, -1.56, 0.61, -0.19, -1.53, -0.74, -1.62, -0.04, -0.57, -0.44, -0.59, -1.0, -2.05, 0.2, 0.07, -2.07, -0.89, -1.8, -0.15, -0.49, -0.92, 0.13, -1.57, -0.09, -0.49, -1.59, 0.09, -1.17, -0.54, -1.77, -0.37, 0.11, -1.03, -1.17, -1.02, -0.24, -0.87, -0.82, -1.91, -3.17, -1.83, -0.51, -1.99, -0.35, -1.4, -1.47, -0.97, -0.76, -2.02, -0.23, -0.1, -0.71, -0.58, -1.69, 0.05, -1.78, -0.55, -1.14, -1.03, -2.44, -0.12, -1.39, -0.23, -1.65, -0.98, -1.56, -0.82, -0.21, 0.21, -0.36, -0.6, -0.28, -1.53, 0.77, -0.93, -1.28, -3.5, -1.78, -1.02, -0.95, -0.75, -1.66, -2.54, 0.28, -1.29, -1.19, 1.03, -1.3, -0.88, -1.56, 0.39, -1.48, -1.27, -0.36, -0.42, 0.36, -0.59, -0.21, -2.29, -1.05, -0.66, -0.39], "report": "Means over 122 cells, each ± its standard error. Learned potentials melted, quenched and relaxed them, and r²SCAN relaxed their middles further.\nLeft out: 4 because an atom of the melt reached an outer face; 2 because the gap was under 0.2 eV.\nThreshold shift from the blank: −0.87 ± 0.08 V. Single cells scatter by 0.86 V, with quartiles of −1.48, −0.80 and −0.30 V.\nThat is a dipole of −0.32 ± 0.03 D for each added cation, counted positive where the hafnia's side is positive.\nFrom the stack with no layer, the shift would be −0.61 ± 0.08 V. The check against measurements didn't settle which zero is better.\nFormal ionic charges on the same atoms, with no electronic screening, would give −1.85 ± 0.28 V from the blank.\nIn 4 of the cells, HSE06 at fixed atoms moves the shift by −0.06 ± 0.02 V. That isn't included.\nNo measured shift was compared for Ag.\nNo measured shift was compared for Be.\nAg: effective coordination number 3.0, with Ag–O bonds of 2.29 Å. Of its oxygens, 53% also bind Si and 60% Hf. Its depths have a standard deviation of 1.9 Å.\nBe: effective coordination number 3.1, with Be–O bonds of 1.57 Å. Of its oxygens, 43% also bind Si and 62% Hf. Its depths have a standard deviation of 2.2 Å.\nAgainst the stack with no layer, Si–O–Si bridges change by −0.5 ± 0.2 a cell, and oxygens on just one Si by +1.0 ± 0.3. Against the blank, whose HfO₂ itself opens about two bridges, they change by +1.6 ± 0.2 and −3.0 ± 0.3.\nThickness added to the stack with no layer: +1.73 ± 0.03 Å. The melt was held 1.75 Å taller, by an assumed 24.1 Å³ for each added cation with its oxygen, so this thickness mostly repeats an input.\nGap of the whole slab: 3.26 ± 0.07 eV, against 5.09 in the blank. It is r²SCAN's mean of 2.20 eV, plus the 1.06 eV that HSE06 adds in 4 of the cells.\nIn r²SCAN the highest filled state lies 49% on Ag, 47% on O, with 8% in the two unmelted outer layers. In r²SCAN the lowest empty state lies 48% on Ag, 41% on O, 5% on Hf, with 7% in the two unmelted outer layers. A state's shares are as our DFT code divides it among the atoms, and another division would give other shares.\nEnergy to take in a cation from Ag₂O (space group 224, relaxed in r²SCAN in VASP) and BeO (space group 186, relaxed in r²SCAN in VASP): +0.08 ± 0.03 eV. It includes what the fast quench leaves in the glass.\nr²SCAN's root mean square force on the melted atoms was 0.22 eV/Å before it relaxed them. The largest force left in a cell has a median of 0.10 eV/Å, and is at most 1.48.", "run_times": ["melt and quench of 2 cells with the learned potential PET-MAD, 64 runs (157 atoms): 2,013 to 5,368 s each on 4 vCPUs (AMD EPYC, Intel Xeon).", "r²SCAN relaxation in our DFT code, 124 runs (157 atoms): 107 to 749 s each on 16 vCPUs (AMD EPYC, Intel Xeon).", "HSE06 single point in our DFT code, 4 runs (157 atoms): 592 to 692 s each on 16 vCPUs (AMD EPYC)."]}